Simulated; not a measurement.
{"formula": "Y3ScCu2", "space_group": "Pmc2_1", "property": "orbital make-up of the electronic states", "method": {"name": "r²SCAN, with Löwdin's projections of the states", "program": "our DFT code", "known_error": "In our tests on 61 crystals, our DFT code and VASP agreed within 0.05 eV on a centre and 1 point on a share nine times in ten, but another choice of orbitals often changes a share by 10 to 60% of itself, and typically moves a centre by 0.1 eV, or by 0.3 for an early metal's d and 0.7 for a metal's p."}, "notes": ["Our DFT code projects the states on free atoms' orbitals, made orthogonal by Löwdin's method, and our own script averages over energy, so counts and shares are approximate.", "A shell's centre is the mean energy of the middle 80% of its filled states, over all its element's atoms, and its marks are the means around their 10% and 90% points. Its count includes its share of the bonds, so a formally empty shell has one too.", "Energies are from the Fermi level, and states are counted down to −12 eV, or −17 for Y 4d and Sc 3d. A shell may have gaps between its marks, so its centre is a mean and needn't be a level. Weight in a distant band can pull a mark far out, and the centre too.", "Densities of states are of both spins, and are converged to about 5%, except beside narrow peaks and in dips. Those at the Fermi level are averaged over about 0.1 eV, so beside a steep edge they take in its tail.", "The rest of the states lies in shells that aren't named, such as most elements' outer s, or in no orbital, as between the atoms. Most metals' empty p shells aren't projected on, so their neighbours' counts and shares take in part of that weight.", "The d shells of Y and Sc are wide enough to take in part of the neighbours' states, so their weight in the filled states and at the Fermi level can be too high.", "The remaining notes are on the crystal's structure and ground state.", "r²SCAN can give a metal moments that are too large, or that the real one lacks, and can choose the wrong order."], "values": {"filled_shells": {"Y 4d": {"electrons_per_atom": 2.2, "centre_eV": -1.46, "lower_mark_eV": -3.7, "upper_mark_eV": -0.2}, "Sc 3d": {"electrons_per_atom": 1.7, "centre_eV": -1.18, "lower_mark_eV": -3.4, "upper_mark_eV": -0.2}, "Cu 3d": {"electrons_per_atom": 9.7, "centre_eV": -3.4, "lower_mark_eV": -3.6, "upper_mark_eV": -3.1}}, "states_at_the_fermi_level_per_eV_per_atom": 0.71, "mean_states_per_eV_per_atom_in_ranges_from_the_fermi_level": {"−1.5 to 0 eV": 0.75, "−0.3 to 0 eV": 0.78, "0 to 0.3 eV": 0.8, "0 to 1.5 eV": 1.17}, "shares_at_the_fermi_level_percent": {"Y 4d": 53, "Sc 3d": 24, "Cu 3d": 3, "the rest": 19}, "states_at_the_fermi_level_per_eV_per_atom_of_its_element": {"Y 4d": 0.75, "Sc 3d": 1.04, "Cu 3d": 0.069}}, "structure": {"cell": {"a": 3.596, "b": 9.483, "c": 8.544}, "sites": [["Y", "2a", 0, 0.0753, 0], ["Y", "2a", 0, 0.2873, 0.3351], ["Y", "2b", 0.5, 0.2246, 0.673], ["Sc", "2b", 0.5, 0.4335, 0.0054], ["Cu", "2a", 0, 0.44, 0.7206], ["Cu", "2b", 0.5, 0.0666, 0.2819]], "relaxed_in": "r²SCAN", "starting_structure": "a calculated one from the Alexandria database"}, "ground_state": {"method": "r²SCAN", "program": "our DFT code", "energy_above_hull_meV_per_atom": 84, "magnetic_order": "antiferromagnetic"}, "notes_on_the_results": {"notes": ["Within 1.5 eV of the Fermi level the density of states, per eV and atom and averaged over about 0.1 eV, is highest (1.57) at +1.20 eV. Within 1.5 eV of the Fermi level it is lowest (0.37) at −1.30 eV."]}, "run_times": {"this_property": ["Our DFT code, r²SCAN single point with density of states (24 atoms, 120 k-points, 576-point k-mesh for the density of states, spin-polarised): 16 min on 16 vCPUs (AMD EPYC)."]}}